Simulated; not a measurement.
{"formula": "Ca4LaO(BO3)3", "space_group": "Cm", "property": "relaxed structure and ground state", "method": {"name": "BLYP", "program": "dft", "in_general": "The crystal is relaxed with density functional theory in a plane-wave PAW code, using BLYP, a GGA functional, with spin. DFT starts from a learned potential's guess (PET-MAD or PET-OMat) where that lies near the starting structure, and from the starting structure too where the guess goes far. A few collinear magnetic orders are tried wherever a moment survives, and the relaxation keeps the starting symmetry unless such an order lowers it. All this is at 0 K, for perfectly ordered crystals, without zero-point energy, spin–orbit coupling, a Hubbard U or long-range dispersion forces."}, "values": {"volume_Å3_per_atom": 13.59, "density_g_per_cm3": 3.34, "formation_energy_eV_per_atom": -3.147, "band_gap_eV": 4.3, "least_direct_gap_eV": 4.3, "magnetic_order": "none"}, "structure": {"cell": {"a": 8.276, "b": 16.382, "c": 3.681, "beta": 101.39}, "sites": [["Ca", "4b", 0, 0.1146, 0], ["Ca", "4b", 0.1282, 0.32, 0.3382], ["La", "2a", 0.3545, 0, 0.6699], ["B", "2a", 0.7407, 0, 0.3764], ["B", "4b", 0.3095, 0.1971, 0.7528], ["O", "2a", 0.1753, 0, 0.0853], ["O", "2a", 0.5686, 0, 0.2848], ["O", "4b", 0.1576, 0.1702, 0.5567], ["O", "4b", 0.3183, 0.2722, 0.9297], ["O", "4b", 0.3245, 0.4261, 0.4218], ["O", "4b", 0.4505, 0.1494, 0.7652]], "relaxed_in": "BLYP", "starting_structure": "a measured one from the Crystallography Open Database", "before_relaxation": {"space_group": "Cm", "cell": {"a": 8.183, "b": 16.11, "c": 3.623, "beta": 101.36}, "sites": [["Ca", "4b", 0, 0.1138, 0], ["Ca", "4b", 0.124, 0.32, 0.3307], ["La", "2a", 0.3505, 0, 0.6651], ["B", "2a", 0.7419, 0, 0.3761], ["B", "4b", 0.3127, 0.1954, 0.7531], ["O", "2a", 0.1752, 0, 0.0811], ["O", "2a", 0.5707, 0, 0.2791], ["O", "4b", 0.1591, 0.1699, 0.5582], ["O", "4b", 0.3238, 0.2703, 0.9421], ["O", "4b", 0.3274, 0.4256, 0.4252], ["O", "4b", 0.454, 0.1478, 0.7587]]}}, "measured": ["Measured at an unlisted temperature: a = 8.183 Å, b = 16.110 Å, c = 3.623 Å and β = 101.36° (Zhurnal Neorganicheskoi Khimii 48, 5, 2003; COD 1510887). The relaxed volume is 4.5% larger. In the measured cell, the relaxed fractional coordinates put every atom within 0.06 Å of its measured place."], "notes_on_the_results": {"notes": ["Relaxed Ca₄LaO(BO₃)₃: space group Cm, 18 atoms in the primitive cell, 13.59 Å³ per atom, 3.34 g/cm³", "Neighbours: Ca1 has 6 O at 2.36 to 2.46 Å [CaO₆ octahedron, angles 80 to 99°]. Ca2 has 8 O (6 at 2.36 to 2.58 and 2 at 2.99 to 3.10 Å). La has 6 O at 2.33 to 2.58 Å [LaO₆ octahedron, uneven bonds, angles 75 to 104°; 2 more O at 3.21 Å]. B1 and B2 have 3 O at 1.39 to 1.40 Å. O1 has 2 La at 2.33 and 2.36 Å and 2 Ca at 2.36 Å. O2 has 1 B at 1.40 Å, 2 La at 2.48 and 2.58 Å and 2 Ca at 2.99 Å. O3 and O5 have 1 B at 1.39 Å and 3 Ca at 2.36 to 2.58 Å. O4 has 1 B at 1.39 Å and 4 Ca (3 at 2.37 to 2.54 and 1 at 3.10 Å). O6 has 1 B at 1.40 Å, 2 Ca at 2.37 and 2.41 Å and 1 La at 2.58 Å. The shortest Ca–B distance is 2.78 Å, Ca–Ca 3.67 Å, La–La 3.68 Å and Ca–La 3.87 Å.", "Formation energy: −3.147 eV per atom, from fcc Ca (space group Fm-3m), double hcp La (space group P6_3/mmc), α-rhombohedral B (space group R-3m) and O₂ molecules.", "Magnetism: no moments survive from a start with parallel spins.", "Band gap (BLYP): 4.30 eV, direct, at Γ."]}, "run_times": {"this_calculation": ["BLYP single point, 2 runs (18 atoms): 26 s (48 k-points, spin-polarised) and 34 s (180 k-points) on 4 vCPUs (Intel Xeon).", "BLYP relaxation (18 atoms, 48 k-points, 7 steps): 31 s on 4 vCPUs (Intel Xeon).", "BLYP single point with band energies (18 atoms, 40 k-points, bands at 94 k-points): 9 s on 16 vCPUs (AMD EPYC).", "BLYP single point with band energies (18 atoms, 40 k-points, bands at 5 k-points): 14 s on 4 vCPUs (Intel Xeon).", "Together these used 9.4 vCPU-minutes."]}}